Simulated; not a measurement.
{"formula": "ScF3", "space_group": "Pm-3m", "property": "point defect", "of": {"defect": "Sc vacancy"}, "method": {"name": "r²SCAN supercell at one k-point, searched from several starting structures in PBEsol, corrected for its size, and set against HSE06's band edges", "program": "VASP 6.6.1, with our DFT code for the band edges and the permittivity, and pydefect 0.10.1 for the correction"}, "notes": ["Each charge's spin was chosen at a k-point that splits degenerate levels, and in PBEsol unless another came close there, so a higher one may be the true one. Only the nearest neighbours are listed, so longer bonds may be left out.", "The remaining notes are on the crystal's structure and ground state.", "The gap of a halide in r²SCAN is typically 25 to 35% too narrow, by our tests."], "caution": "Some of these results are doubtful; see the notes after them.", "values": {"stable_charges": null, "transition_levels": null, "formation_energy_with_fermi_level_at_valence_band_top_eV": null, "formation_energy_with_fermi_level_in_mid_gap_eV": null}, "structure": {"cell": {"a": 4.03}, "sites": [["Sc", "1a", 0, 0, 0], ["F", "3d", 0.5, 0, 0]], "relaxed_in": "r²SCAN", "starting_structure": "a calculated one from the Materials Project"}, "ground_state": {"method": "r²SCAN", "program": "our DFT code", "energy_above_hull_meV_per_atom": 0, "magnetic_order": "none"}, "notes_on_the_results": {"notes": ["Charges from +3 to −3 were calculated, in a supercell of 48 atoms whose images lie 9.9 Å apart. There, at one mean-value k-point, away from Γ, VASP relaxed 38 defect structures with PBEsol, and then, with r²SCAN, the best at each charge that the defect held. A relaxation stops, often at its first step in the second functional, once it is predicted to gain under 4 meV more in the first or 8 meV in the second, and that gain is counted. One that runs out of steps may have up to 50 meV left. The size correction (after Kumagai and Oba) uses a static permittivity of 7.4.", "The band edges are HSE06's, by our DFT code, 8.8 eV apart. Aligned by the mean electrostatic potential, HSE06's valence-band top lies 1.04 eV below r²SCAN's, and its conduction-band bottom 0.73 eV above r²SCAN's, whose gap is 7.03 eV with the supercell's settings. Unless it is said below, a deep level stays put while those edges move, so its depth changes by that edge's shift.", "The defect's levels aren't settled, since at a charge of +2 and 0 a run didn't finish or didn't settle.", "The study goes on without counting those runs of the defect, so none of the numbers below is settled. As the Fermi level rises through the gap, the defect's charge goes from +3 to +1, then 0, then −2, then −3. (+3/+1) isn't settled: at a charge of +2, a state that holds its electron may be missing. Whatever that state's energy, the charges +3 and +1 cross 1.63 eV above the valence-band top and 7.16 eV below the conduction-band bottom. The charge of +1 may not be stable at all, since the state at a charge of +2 may lie lower. (+1/0) lies 2.00 eV above the valence-band top and 6.79 eV below the conduction-band bottom. (0/−2) isn't settled: it comes out 2.21 eV above the valence-band top and 6.59 eV below the conduction-band bottom, but would move towards the trapped hole's level by as much as that one is too deep, divided by its change of charge. The crossing (0/−3) doesn't depend on that, and lies 2.92 eV above the valence-band top. (−2/−3) lies 4.35 eV above the valence-band top and 4.45 eV below the conduction-band bottom: its hole traps itself on a single F (one with 1 Sc neighbour). That comes from the closed shell's own orbital, counted from the band edge, which avoids the self-interaction that spreads such a carrier. This level moves with that edge, so HSE06's shift is no part of its depth.", "At a charge of −3, its 6 nearest F (at first 2.02 Å away) move about 0.05 Å outwards. At a charge of 0, with one unpaired electron and 96% of the atoms' spin on two F, one F atom nearby moves 2.6 Å, into the empty site, and then has 1 F at 1.69 Å and 1 Sc at 2.06 Å, while one other F atom moves 1.4 Å, and 3 atoms have between them formed 2 F–F bonds of 1.69 Å. At a charge of +1, with four unpaired electrons and 98% of the atoms' spin on six F, one F atom nearby moves 2.0 Å, and then has 2 F at 1.91 Å, while one other F atom moves 2.0 Å. At a charge of +3, one F atom nearby moves 1.6 Å, and then has 1 F at 1.41 Å, while 4 other F atoms move 0.9 to 1.4 Å, and 6 atoms have between them formed 3 F–F bonds of 1.42 Å. At a charge of −2 the defect has the trapped hole. 91% of its orbital is on one F. The F's bond to Sc, of 1.83 Å, lengthens by 0.43 Å. Farther out, one F at 2.98 Å moves most, by 0.82 Å.", "Formation energy, not settled: 2.46 eV with the Fermi level in mid-gap (1.62 eV at the valence-band top and −10.74 eV at the conduction-band bottom), under the conditions of growth that favour the defect most, with a chemical potential, counted from the element at 0 K, of −13.75 eV for Sc, in equilibrium with F₂ gas at 1000 K and 1 bar. Under the conditions that favour it least, it costs 13.75 eV more. Where the energy is below zero, the defect would form until it had moved the Fermi level.", "At a charge of −2 the defect can capture an electron from the conduction-band bottom, which frees 4.45 eV. Its luminescence isn't settled, since its levels aren't, so these numbers are only for information. The atoms then move, by 6.5 amu^½ Å in mass-weighted distance, and give 2.74 eV to phonons, so the emission peaks at 1.71 eV. Of that relaxation, 0.96 eV is the correction for the cell's size, mostly for the ions' polarisation beyond it. The motion and its forces are only those within the cell. By the forces that set off that motion, the phonons' mean energy is 49 meV, and so the Huang–Rhys factor is 56. That makes the band 0.86 eV wide at half its height in the cold, and 1.00 eV at 300 K. The two states' parabolas cross 0.27 eV up, which is the classical barrier to capture without light. Any error in HSE06's gap passes into these energies.", "At a charge of +2, +1 and 0 at least one starting structure didn't settle, or rearranged the whole cell, and is left out. At a charge of −1 or above, the vacancy's holes can bond the anions around it in many ways. So further starting structures brought those anions together, or moved one towards the empty site. The most promising new structures, if any, were also relaxed in r²SCAN, and count where it finds them clearly lower. A still lower one isn't ruled out.", "These further numbers aren't settled. A state at a charge of +2 isn't counted, since this method can't put a further, loosely held hole on the same footing as the trapped first one. If it is counted, then by r²SCAN's own states, at +3, +2, +1, 0, −1, −2 and −3, without the trapped one, the metastable (+3/+2) lies 1.83 eV above the valence-band top.", "The remaining notes are on the crystal's structure and ground state.", "The crystal's relaxation began in space group R32 with 4 atoms in the primitive cell, and ended within 0.03 Å of the higher symmetry of space group Pm-3m."], "on_the_method": {"known_error": "This sort of defect wasn't checked systematically, but donors' levels deeper than 0.1 eV were 0.4 eV from measured ones on average, and anion vacancies' 0.6 eV; formation energies were 0.5 eV off for Schottky and Frenkel pairs, nearly all in halides, and a like calculation of neutral oxygen vacancies was 0.8 eV off."}}, "run_times": {"this_property": ["Our DFT code, r²SCAN single point (4 atoms, 128 k-points): 5 s on 4 vCPUs (AMD EPYC).", "Our DFT code, HSE06 single point with band energies (4 atoms, 5×5×5 k-mesh, bands at 1 k-point): 17 s on 16 vCPUs (AMD EPYC).", "Our DFT code, r²SCAN single point with band energies (4 atoms, 7×7×7 k-mesh, bands at 4 k-points): 3 s on 4 vCPUs (AMD EPYC).", "Our DFT code, r²SCAN DFPT Γ-point phonons, permittivity and Born charges with their ground state (4 atoms, 128 k-points, further k-points of its own for the field's response): 9 s on 4 vCPUs (AMD EPYC).", "pydefect, finite-size charge corrections, 49 runs: 2 to 3 s each on 4 vCPUs, summing to 1.8 min.", "Its runs, timed or not, include those on the perfect crystal, and any on an element, but not those behind its hull of competing phases."]}}